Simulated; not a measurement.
{"formula": "V12MnGa3", "space_group": "Pmmm", "property": "magnetocrystalline anisotropy and orbital moments", "method": {"name": "r²SCAN with spin–orbit coupling, in the projected form, by second variation, summed by tetrahedra", "program": "dft", "known_error": "On 20 ferromagnetic metals in our tests, given their measured structures and orders, it had the measured easy direction for 16 and the anisotropy constant within a factor of two for 10, but another order can reverse its sign. r²SCAN has no unique form for spins that can tilt. On 60 random magnets with small cells, in the DFT code but with smearing, older PAW data and coarser k-meshes, the spin–orbit part in its multicollinear form, which we trust less, differed from the projected form's by a median of 21%, and had the other sign for 6. In the projected form, second variation came within 10% of self-consistent runs for 56 of the 58 of those that had both."}, "notes": ["The anisotropy is for 0 K, and includes the dipolar energy. We haven't tested the orbital moments against measurements.", "An element's sites are numbered as they come in the structure.", "The remaining notes are on the crystal's structure and ground state.", "r²SCAN can give a metal moments that are too large, or that the real one lacks, and can choose the wrong order."], "caution": "Some of these results are doubtful; see the notes after them.", "structure": {"cell": {"a": 4.726, "b": 4.755, "c": 9.474}, "sites": [["V", "2i", 0.2565, 0, 0], ["V", "2j", 0.251, 0, 0.5], ["V", "2r", 0, 0.5, 0.1195], ["V", "2r", 0, 0.5, 0.3728], ["V", "4v", 0.5, 0.2569, 0.2457], ["Mn", "1f", 0.5, 0.5, 0], ["Ga", "1h", 0.5, 0.5, 0.5], ["Ga", "2q", 0, 0, 0.2498]], "relaxed_in": "r²SCAN", "starting_structure": "a calculated one from the Alexandria database"}, "values": {"anisotropy_constant_MJ_per_m3": 0.0087, "anisotropy_energy_meV_per_magnetic_atom": 0.012, "easy_axis": "a", "hard_axis": "b", "direction_is_clear_of_the_k_point_error": false, "spin_magnetisation_T": 0.18, "orbital_moments_μB": {"spins along a": {"V1": -0.006, "V2": -0.004, "V3": -0.009, "V4": -0.005, "V5": -0.009, "Mn": 0.005}, "spins along c": {"V1": -0.008, "V2": -0.006, "V3": -0.009, "V4": 0.0, "V5": -0.01, "Mn": 0.005}}}, "ground_state": {"method": "r²SCAN", "program": "dft", "energy_above_hull_meV_per_atom": 32, "magnetic_order": "ferrimagnetic"}, "notes_on_the_results": {"notes": ["Spin–orbit coupling is added to the collinear state by second variation. In r²SCAN the spin moments within atomic spheres are V1 0.34, V2 0.27, V3 0.43, V4 0.15, V5 0.47, Mn −2.37 μB. The magnetic atoms are taken to be those of Mn.", "The easiest direction comes out as a. Spins along c cost 0.0116 meV per magnetic atom more, and along b, the hardest, 0.0523. The barrier between the first two is K = 0.0087 MJ/m³, to within about 0.0055 from the k-points and how they are summed. K is too near its error, so which direction is easier isn't settled.", "In meV per magnetic atom, the energy along c less that along a is made of −0.0145 from spin–orbit coupling in second variation with smearing, +0.0147 from removing the smearing and +0.0114 from the dipolar fields between the atoms (without a sample's shape). Half the change in each element's spin–orbit energy is V −0.0484, Mn +0.0337, Ga −0.0005. That splits what two elements cause together equally between them, and would add up to the first part if second order were exact. The shares leave out what removing the smearing adds, so they are at best a rough guide to which element causes the anisotropy.", "Orbital moments are means over a site's atoms, projected on orthogonalised (Löwdin) atomic orbitals, in second variation, and positive where parallel to the atom's spin.", "The anisotropy field 2|K|/M would be 0.119 T and the hardness 0.57, but no field, magnetic hardness or energy product is given as a value, since K's sign isn't settled.", "The elements' parts nearly cancel, so second variation may be far off a self-consistent result.", "The dipolar part is summed over the spin density of the run without spin–orbit coupling. It leaves out each atom's field on itself, taking an atom to be all the points that lie nearest to it. With touching spheres as the atoms, it would be +0.0121 meV per magnetic atom, in place of +0.0114.", "In its projected form, r²SCAN sees the spin density only along the direction that is being tested, so a tilt of the spins away from that direction has no exchange field.", "The finest k-mesh has 1,728 points. The directions' energies are summed on it by tetrahedra, which have no smearing but converge more slowly with the k-mesh. The density, the spin and orbital moments and the elements' shares have a Gaussian smearing of 0.1 eV. The PAW data and the cutoff, of 528 eV, are the defaults of the DFT code."]}, "run_times": {"this_property": ["r²SCAN single point (16 atoms, 216 k-points, spin-polarised): 69 s on 8 vCPUs (Intel Xeon).", "NumPy and SciPy, dipolar sum over the spin density: 12 s on 8 vCPUs (Intel Xeon).", "r²SCAN single point with force-theorem magnetic anisotropy, continued from the converged state (16 atoms, 216 k-points, 1,728-point k-mesh for the non-self-consistent bands, spin-polarised): 12 min on 8 vCPUs (Intel Xeon).", "Together these used 1.7 vCPU-hours."]}}